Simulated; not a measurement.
{"formula": "Cs6TlSb3", "space_group": "P2_1/m", "property": "electric field gradients and quadrupole couplings", "method": {"name": "r²SCAN+rVV10", "program": "dft", "known_error": "In our tests on 74 crystals, 83 quadrupole couplings of various elements lay typically 10% from the measured ones, and within 25% four times in five, though small ones can be far off."}, "notes": ["The gradients are for atoms at rest. Vzz is the tensor's principal value of largest size. A coupling is the size of eQVzz/h, for the isotope's tabulated quadrupole moment Q (Stone, IAEA, INDC(NDS)-0833, 2021). A site's number counts its element's sites in the structure's order.", "Spin–orbit coupling is left out, which can move the gradients at and beside Tl and Sb. In our tests it moved some heavy elements' by next to nothing, and Bi's in Bi₂Se₃ by over half.", "We haven't compared a gradient at Tl with measurement, so the known error doesn't cover it.", "The remaining notes are on the crystal's structure and ground state.", "Without spin–orbit coupling, a narrow gap in r²SCAN+rVV10 of a compound of Sb, Te, Hg or Tl can be too wide as well as too narrow."], "values": {"sites": {"Cs1": {"Vzz_1e21_V_per_m2": 2.21, "asymmetry": 0.33, "isotope": "133Cs", "quadrupole_coupling_size_MHz": 0.184, "highest_NQR_line_MHz": 0.039}, "Cs2": {"Vzz_1e21_V_per_m2": 1.62, "asymmetry": 0.6, "isotope": "133Cs", "quadrupole_coupling_size_MHz": 0.134, "highest_NQR_line_MHz": 0.028}, "Cs3": {"Vzz_1e21_V_per_m2": 3.48, "asymmetry": 0.12, "isotope": "133Cs", "quadrupole_coupling_size_MHz": 0.289, "highest_NQR_line_MHz": 0.062}, "Cs4": {"Vzz_1e21_V_per_m2": 9.54, "asymmetry": 0.62, "isotope": "133Cs", "quadrupole_coupling_size_MHz": 0.791, "highest_NQR_line_MHz": 0.163}, "Cs5": {"Vzz_1e21_V_per_m2": -5.08, "asymmetry": 0.28, "isotope": "133Cs", "quadrupole_coupling_size_MHz": 0.421, "highest_NQR_line_MHz": 0.089}, "Cs6": {"Vzz_1e21_V_per_m2": 9.24, "asymmetry": 0.39, "isotope": "133Cs", "quadrupole_coupling_size_MHz": 0.766, "highest_NQR_line_MHz": 0.162}, "Tl": {"Vzz_1e21_V_per_m2": 51.3, "asymmetry": 0.14}, "Sb1": {"Vzz_1e21_V_per_m2": 26.9, "asymmetry": 0.6, "Vzz_axis": "towards a neighbouring Tl", "isotope": "121Sb", "quadrupole_coupling_size_MHz": 354, "highest_NQR_line_MHz": 100}, "Sb2": {"Vzz_1e21_V_per_m2": 25.7, "asymmetry": 0.35, "Vzz_axis": "towards a neighbouring Tl", "isotope": "121Sb", "quadrupole_coupling_size_MHz": 337, "highest_NQR_line_MHz": 98.9}, "Sb3": {"Vzz_1e21_V_per_m2": 29.4, "asymmetry": 0.45, "Vzz_axis": "towards a neighbouring Tl", "isotope": "121Sb", "quadrupole_coupling_size_MHz": 386, "highest_NQR_line_MHz": 112}}}, "structure": {"cell": {"a": 11.01, "b": 6.514, "c": 12.942, "beta": 101.38}, "sites": [["Cs", "2e", 0.0386, 0.25, 0.0763], ["Cs", "2e", 0.0521, 0.25, 0.4502], ["Cs", "2e", 0.3715, 0.25, 0.9836], ["Cs", "2e", 0.3768, 0.25, 0.3283], ["Cs", "2e", 0.409, 0.25, 0.6364], ["Cs", "2e", 0.735, 0.25, 0.2131], ["Tl", "2e", 0.8272, 0.25, 0.721], ["Sb", "2e", 0.0872, 0.25, 0.7714], ["Sb", "2e", 0.6818, 0.25, 0.8824], ["Sb", "2e", 0.7087, 0.25, 0.5054]], "relaxed_in": "r²SCAN+rVV10", "starting_structure": "a guess, made by putting other elements into another crystal's structure, and relaxing or resizing it with learned potentials"}, "ground_state": {"method": "r²SCAN+rVV10", "program": "dft", "energy_above_hull_meV_per_atom": 0, "magnetic_order": "none"}, "notes_on_the_results": {"notes": ["By Löwdin's projections, Sb1's p orbital along the axis of Vzz holds 1.04 electrons, and the two across it 1.36 each on average; Sb2's p orbital along the axis of Vzz holds 1.05 electrons, and the two across it 1.37 each on average; Sb3's p orbital along the axis of Vzz holds 1.03 electrons, and the two across it 1.36 each on average. These counts move charge from anions to cations, so they compare only between sites with like neighbours, and to about 0.03 electron. In our tests such counts followed large changes of a gradient, but not always those of about 10%."]}, "run_times": {"this_property": ["r²SCAN+rVV10 single point with electric field gradients (20 atoms, 50 k-points): 45 s on 16 vCPUs (Intel Xeon).", "r²SCAN+rVV10 single point (20 atoms, 50 k-points): 58 s on 16 vCPUs (Intel Xeon).", "Together these used 27 vCPU-minutes."]}}